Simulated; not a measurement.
{"formula": "CsCoFe2Cl8", "space_group": "P-1", "property": "a calculation that gave no result", "of": {"calculation": "a sum over the Fermi surface"}, "method": {"name": "a sum over the Fermi surface, for the crystal as relaxed in r²SCAN+U+rVV10 (U = 2.3 eV on Co and 2.5 eV on Fe)", "program": "dft"}, "notes": ["The remaining notes are on the crystal's structure and ground state.", "The crystal's structure is within 0.1 Å of space group C2/m.", "r²SCAN+U+rVV10 can choose the wrong magnetic order, or give one to a crystal that really has none.", "With a U, an order of the d orbitals can distort a crystal far more than it really does."], "caution": "The crystal's structure or ground state is in some doubt; see the notes after the results.", "structure": {"cell": {"a": 6.141, "b": 6.184, "c": 9.442, "alpha": 80.59, "beta": 80.26, "gamma": 68.51}, "sites": [["Cs", "1a", 0, 0, 0], ["Co", "1b", 0, 0, 0.5], ["Fe", "2i", 0.396, 0.3968, 0.301], ["Cl", "2i", 0.2077, 0.7161, 0.6908], ["Cl", "2i", 0.2351, 0.2358, 0.5053], ["Cl", "2i", 0.2826, 0.7908, 0.308], ["Cl", "2i", 0.3291, 0.3243, 0.0926]], "relaxed_in": "r²SCAN+U+rVV10 (U = 2.3 eV on Co and 2.5 eV on Fe)", "starting_structure": "a calculated one from the Alexandria database"}, "ground_state": {"method": "r²SCAN+U+rVV10", "program": "dft", "energy_above_hull_meV_per_atom": 94, "magnetic_order": "ferrimagnetic", "kind_of_order_is_decided_in_this_method": false}, "notes_on_the_results": {"notes": ["The sums over the Fermi surface didn't settle. Its pockets are too small for the densest k-meshes that were used.", "The remaining notes are on the crystal's structure and ground state.", "The crystal's relaxation began in space group C2/m with 12 atoms in the primitive cell, and didn't keep that symmetry.", "The magnetic order is undecided, since the lowest states are too close to rank with confidence.", "The ground state's Fermi level lies about 0.2 eV above a gap of about 1.2 eV, with 1 electron between them for every 12 atoms, and about 0.1 eV below a gap of about 1.5 eV, with 1 hole between them for every 12 atoms.", "The crystal comes out as a metal with its U, which suits insulators: a U favours moments, and an order of charges or orbitals that would open a gap can be missed."]}, "run_times": {"this_calculation": ["r²SCAN+U+rVV10 single point with band energies, 43 runs (12 atoms, 320 k-points, spin-polarised): from 69 s (bands at 132 k-points) to 4.7 min (bands at 649 k-points) on 16 vCPUs, summing to 85 min.", "BoltzTraP2, band interpolation and Boltzmann transport, 4 runs (12 atoms, 2 bands): from 2 s (132 irreducible k-points) to 22 s (2,542 irreducible k-points) on 4 vCPUs (Intel Xeon), summing to 30 s.", "BoltzTraP2, band interpolation and Boltzmann transport, 2 runs (12 atoms, 2 bands): 1.9 min (7,202 irreducible k-points) and 14 min (15,562 irreducible k-points) on 32 vCPUs.", "Together these used 31 vCPU-hours."]}}